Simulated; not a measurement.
{"formula": "Hf3Zr3ZnBi2", "space_group": "P-62m", "property": "plasma frequency and Fermi velocity", "method": {"name": "r²SCAN", "program": "The DFT code and BoltzTraP2 26.3.1", "known_error": "In our tests on 28 metals, its plasma frequencies missed the measured ones by 13% in the median and were mostly too high, most of all in the magnets Fe and FeSn, at 1.7 and 2.6 times the measured."}, "notes": ["BoltzTraP2 interpolated the bands from 108 irreducible k-points. The sums over the Fermi surface are at 300 K, without spin–orbit coupling. The plasma frequency is Drude's, unscreened. All electrons are taken to have one mean free path λ, which isn't calculated. Correlations that make electrons heavier are left out."], "structure": {"cell": {"a": 7.698, "c": 3.905}, "sites": [["Hf", "3f", 0.2352, 0, 0], ["Zr", "3g", 0.6038, 0, 0.5], ["Zn", "1b", 0, 0, 0.5], ["Bi", "2c", "1/3", "2/3", 0]], "relaxed_in": "r²SCAN", "starting_structure": "a calculated one from the Open Quantum Materials Database"}, "values": {"plasma_frequency_eV": 2.52, "rms_fermi_velocity_1e5_m_per_s": 3.5, "resistivity_times_mean_free_path_1e-16_ohm_m2": 27.2, "lowest_plasma_frequency_eV": 1.53, "highest_plasma_frequency_eV": 3.8, "resistivity_times_mean_free_path_along_best_axis_1e-16_ohm_m2": 11.8, "resistivity_times_mean_free_path_along_worst_axis_1e-16_ohm_m2": 78.4}, "ground_state": {"method": "r²SCAN", "program": "dft", "energy_above_hull_meV_per_atom": 0, "magnetic_order": "none"}, "notes_on_the_results": {"notes": ["The plasma frequency is 1.53 eV in the ab plane and 3.80 along c, with a root mean square of 2.52. On their own k-mesh, these sums have 0.44 states per eV and atom at the Fermi level.", "The resistivity times λ is 78.4 × 10⁻¹⁶ Ω m² in the ab plane and 11.8 along c, with a harmonic mean of 27.2."]}, "run_times": {"this_property": ["r²SCAN single point with band energies (9 atoms, 250 k-points, bands at 49 k-points): 26 s on 4 vCPUs (AMD EPYC).", "r²SCAN single point with band energies, 2 runs (9 atoms, 250 k-points): 8 s (bands at 108 k-points) and 29 s (bands at 320 k-points) on 16 vCPUs (AMD EPYC).", "BoltzTraP2, band interpolation and Boltzmann transport, 2 runs (9 atoms, 8 bands): 2 s (49 irreducible k-points) and 3 s (108 irreducible k-points) on 4 vCPUs (AMD EPYC).", "Together these used 12 vCPU-minutes."]}}